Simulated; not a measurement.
{"series": "A free film of monoclinic (P2₁/c) Hf0.5Zr0.5O2 with (100) faces, 6 layers of cations thick, bare", "what_changes": "the strain", "about": "These values are gathered from the members' own records, and the series may have further members that aren't given here. A pair of members is compared in the methods that have both. The methods disagree on it if two put it in opposite orders, each by more than any stated margin, and it's otherwise too close to tell if one is within that margin. Signs are counted likewise. A percentage is null where the mean size is within the margin. Agreement between methods doesn't show that they're right.", "quantities": [{"quantity": "the mean surface energy of its two faces, in J/m²", "methods_and_checks": ["Single points, in VASP unless another code is named, on r²SCAN+rVV10 structures that the learned potential PET-MAD searched, at 0 K with static nuclei. One-shot HSE06 is HSE06's energy and levels on r²SCAN+rVV10's orbitals, without self-consistency. r²SCAN+rVV10's bare surface energies, as means over Wulff shapes, against 17 measured on oxides, nearly all by calorimetry on powders: 28% off on average (our mark is 25%), and 7 are too large in size; the changes between them are 79% off (mark 50%), and 37 of 49 go the right way. This missed our marks. The measurements disagree too: monoclinic ZrO2 has 3.45 J/m² by its heat of solution (Radha et al., 2009), and 1.93 by that of adsorbing water (Drazin and Castro, 2015). r²SCAN+rVV10's shifts of the outer atoms, against 18 from diffraction on TiO2, Al2O3, MgO and ZnO: 64% off on average (our mark is 40%), and 12 are too large in size; 16 of 18 have the right sign. This missed our marks. A search with twice the effort, from another seed, found a lower form, by over 0.02 J/m², in 0 of 40 bare films that keep their phase. The largest gain was 0.00 J/m², or 0% of their mean surface energy. The records give the forms so found, but a film with no such start may have missed as much."], "members": [{"member": "at -3% biaxial strain", "r²SCAN+rVV10": 2.173, "r²SCAN": 1.929, "PBEsol": 1.792, "LDA": 2.028, "one-shot HSE06": 1.806, "HSE06": 1.802}, {"member": "at -1.5% biaxial strain", "r²SCAN+rVV10": 2.121, "r²SCAN": 1.885, "PBEsol": 1.746, "LDA": 1.975, "one-shot HSE06": 1.764, "HSE06": 1.76}, {"member": "at its crystal's own lattice", "r²SCAN+rVV10": 2.064, "r²SCAN": 1.836, "PBEsol": 1.697, "LDA": 1.917, "one-shot HSE06": 1.718, "HSE06": 1.715}, {"member": "at +1.5% biaxial strain", "r²SCAN+rVV10": 2.002, "r²SCAN": 1.78, "PBEsol": 1.642, "LDA": 1.854, "one-shot HSE06": 1.663, "HSE06": 1.66}, {"member": "at +3% biaxial strain", "r²SCAN+rVV10": 1.936, "r²SCAN": 1.718, "PBEsol": 1.584, "LDA": 1.791, "one-shot HSE06": 1.601, "HSE06": 1.598}, {"member": "with its lattice free", "r²SCAN+rVV10": 2.061, "r²SCAN": 1.83, "PBEsol": 1.693, "LDA": 1.915, "one-shot HSE06": 1.71, "HSE06": 1.707}], "agreement": {"margin": 0.02, "all methods": {"on_each_member's_sign": {"agree": 6, "disagree": 0}, "on_each_pair's_order": {"agree": 14, "disagree": 0, "too_close_to_tell": 1}}, "r²SCAN against r²SCAN+rVV10": {"on_each_member's_sign": {"agree": 6, "disagree": 0}, "on_each_pair's_order": {"agree": 14, "disagree": 0, "too_close_to_tell": 1}, "mean_difference": -0.23, "mean_absolute_difference_as_percent_of_the_mean_size": 11.2, "mean_absolute_difference_in_changes_between_members_as_percent_of_their_mean_size": 11.3}, "PBEsol against r²SCAN+rVV10": {"on_each_member's_sign": {"agree": 6, "disagree": 0}, "on_each_pair's_order": {"agree": 14, "disagree": 0, "too_close_to_tell": 1}, "mean_difference": -0.367, "mean_absolute_difference_as_percent_of_the_mean_size": 17.8, "mean_absolute_difference_in_changes_between_members_as_percent_of_their_mean_size": 12.4}, "LDA against r²SCAN+rVV10": {"on_each_member's_sign": {"agree": 6, "disagree": 0}, "on_each_pair's_order": {"agree": 14, "disagree": 0, "too_close_to_tell": 1}, "mean_difference": -0.146, "mean_absolute_difference_as_percent_of_the_mean_size": 7.1, "mean_absolute_difference_in_changes_between_members_as_percent_of_their_mean_size": 1.4}, "one-shot HSE06 against r²SCAN+rVV10": {"on_each_member's_sign": {"agree": 6, "disagree": 0}, "on_each_pair's_order": {"agree": 14, "disagree": 0, "too_close_to_tell": 1}, "mean_difference": -0.349, "mean_absolute_difference_as_percent_of_the_mean_size": 17.0, "mean_absolute_difference_in_changes_between_members_as_percent_of_their_mean_size": 14.2}, "HSE06 against r²SCAN+rVV10": {"on_each_member's_sign": {"agree": 6, "disagree": 0}, "on_each_pair's_order": {"agree": 14, "disagree": 0, "too_close_to_tell": 1}, "mean_difference": -0.352, "mean_absolute_difference_as_percent_of_the_mean_size": 17.1, "mean_absolute_difference_in_changes_between_members_as_percent_of_their_mean_size": 14.7}}}, {"quantity": "the film's energy over the compound's usual crystal, in meV per cation", "methods_and_checks": ["Single points, in VASP unless another code is named, on r²SCAN+rVV10 structures that the learned potential PET-MAD searched, at 0 K with static nuclei. One-shot HSE06 is HSE06's energy and levels on r²SCAN+rVV10's orbitals, without self-consistency. r²SCAN+rVV10's bare surface energies, as means over Wulff shapes, against 17 measured on oxides, nearly all by calorimetry on powders: 28% off on average (our mark is 25%), and 7 are too large in size; the changes between them are 79% off (mark 50%), and 37 of 49 go the right way. This missed our marks. The measurements disagree too: monoclinic ZrO2 has 3.45 J/m² by its heat of solution (Radha et al., 2009), and 1.93 by that of adsorbing water (Drazin and Castro, 2015). r²SCAN+rVV10's shifts of the outer atoms, against 18 from diffraction on TiO2, Al2O3, MgO and ZnO: 64% off on average (our mark is 40%), and 12 are too large in size; 16 of 18 have the right sign. This missed our marks. A search with twice the effort, from another seed, found a lower form, by over 0.02 J/m², in 0 of 40 bare films that keep their phase. The largest gain was 0.00 J/m², or 0% of their mean surface energy. The records give the forms so found, but a film with no such start may have missed as much."], "members": [{"member": "at -3% biaxial strain", "r²SCAN+rVV10": 658.8, "r²SCAN": 608.0, "PBEsol": 552.9, "LDA": 581.3, "one-shot HSE06": 565.4, "HSE06": 564.3}, {"member": "at -1.5% biaxial strain", "r²SCAN+rVV10": 606.7, "r²SCAN": 548.2, "PBEsol": 501.5, "LDA": 546.5, "one-shot HSE06": 509.1, "HSE06": 508.1}, {"member": "at its crystal's own lattice", "r²SCAN+rVV10": 589.2, "r²SCAN": 524.0, "PBEsol": 484.4, "LDA": 547.3, "one-shot HSE06": 490.3, "HSE06": 489.4}, {"member": "at +1.5% biaxial strain", "r²SCAN+rVV10": 607.7, "r²SCAN": 536.5, "PBEsol": 502.6, "LDA": 583.9, "one-shot HSE06": 509.1, "HSE06": 508.1}, {"member": "at +3% biaxial strain", "r²SCAN+rVV10": 660.7, "r²SCAN": 583.2, "PBEsol": 553.7, "LDA": 654.2, "one-shot HSE06": 561.7, "HSE06": 560.6}, {"member": "with its lattice free", "r²SCAN+rVV10": 588.2, "r²SCAN": 522.5, "PBEsol": 483.4, "LDA": 546.6, "one-shot HSE06": 488.2, "HSE06": 487.2}], "agreement": {"margin": 3.0, "all methods": {"on_each_member's_sign": {"agree": 6, "disagree": 0}, "on_each_pair's_order": {"agree": 9, "disagree": 2, "too_close_to_tell": 4}}, "r²SCAN against r²SCAN+rVV10": {"on_each_member's_sign": {"agree": 6, "disagree": 0}, "on_each_pair's_order": {"agree": 12, "disagree": 0, "too_close_to_tell": 3}, "mean_difference": -64.8, "mean_absolute_difference_as_percent_of_the_mean_size": 10.5, "mean_absolute_difference_in_changes_between_members_as_percent_of_their_mean_size": 30.1}, "PBEsol against r²SCAN+rVV10": {"on_each_member's_sign": {"agree": 6, "disagree": 0}, "on_each_pair's_order": {"agree": 12, "disagree": 0, "too_close_to_tell": 3}, "mean_difference": -105.0, "mean_absolute_difference_as_percent_of_the_mean_size": 17.1, "mean_absolute_difference_in_changes_between_members_as_percent_of_their_mean_size": 2.5}, "LDA against r²SCAN+rVV10": {"on_each_member's_sign": {"agree": 6, "disagree": 0}, "on_each_pair's_order": {"agree": 9, "disagree": 0, "too_close_to_tell": 6}, "mean_difference": -41.9, "mean_absolute_difference_as_percent_of_the_mean_size": 6.8, "mean_absolute_difference_in_changes_between_members_as_percent_of_their_mean_size": 81.2}, "one-shot HSE06 against r²SCAN+rVV10": {"on_each_member's_sign": {"agree": 6, "disagree": 0}, "on_each_pair's_order": {"agree": 12, "disagree": 0, "too_close_to_tell": 3}, "mean_difference": -97.9, "mean_absolute_difference_as_percent_of_the_mean_size": 15.8, "mean_absolute_difference_in_changes_between_members_as_percent_of_their_mean_size": 6.6}, "HSE06 against r²SCAN+rVV10": {"on_each_member's_sign": {"agree": 6, "disagree": 0}, "on_each_pair's_order": {"agree": 12, "disagree": 0, "too_close_to_tell": 3}, "mean_difference": -98.9, "mean_absolute_difference_as_percent_of_the_mean_size": 16.0, "mean_absolute_difference_in_changes_between_members_as_percent_of_their_mean_size": 6.5}}}, {"quantity": "the film's gap, in eV", "methods_and_checks": ["Single points, in VASP unless another code is named, on r²SCAN+rVV10 structures that the learned potential PET-MAD searched, at 0 K with static nuclei. One-shot HSE06 is HSE06's energy and levels on r²SCAN+rVV10's orbitals, without self-consistency. The crystals' ionisation energies in HSE06, one-shot or self-consistent, against 9 from photoemission on oxides and GaN: 7% off on average (our mark is 10%), and 3 are too large in size; the changes between them are 71% off (mark 50%), and 24 of 27 go the right way. This missed our marks. A search with twice the effort, from another seed, found a lower form, by over 0.02 J/m², in 0 of 40 bare films that keep their phase. The largest gain was 0.00 J/m², or 0% of their mean surface energy. The records give the forms so found, but a film with no such start may have missed as much. One-shot gaps are wider than self-consistent ones by 10% in TiO2, 32% in CeO2, and within 5% of them in our other compounds that had both."], "members": [{"member": "at -3% biaxial strain", "r²SCAN+rVV10": 4.35, "one-shot HSE06": 5.51, "HSE06": 5.41}, {"member": "at -1.5% biaxial strain", "r²SCAN+rVV10": 4.15, "one-shot HSE06": 5.33, "HSE06": 5.21}, {"member": "at its crystal's own lattice", "r²SCAN+rVV10": 3.99, "one-shot HSE06": 5.17, "HSE06": 5.05}, {"member": "at +1.5% biaxial strain", "r²SCAN+rVV10": 3.91, "one-shot HSE06": 5.08, "HSE06": 4.96}, {"member": "at +3% biaxial strain", "r²SCAN+rVV10": 3.89, "one-shot HSE06": 5.07, "HSE06": 4.94}, {"member": "with its lattice free", "r²SCAN+rVV10": 3.99, "one-shot HSE06": 5.17, "HSE06": 5.05}], "agreement": {"margin": 0.05, "all methods": {"on_each_member's_sign": {"agree": 6, "disagree": 0}, "on_each_pair's_order": {"agree": 13, "disagree": 0, "too_close_to_tell": 2}}, "one-shot HSE06 against r²SCAN+rVV10": {"on_each_member's_sign": {"agree": 6, "disagree": 0}, "on_each_pair's_order": {"agree": 13, "disagree": 0, "too_close_to_tell": 2}, "mean_difference": 1.17, "mean_absolute_difference_as_percent_of_the_mean_size": 29.0, "mean_absolute_difference_in_changes_between_members_as_percent_of_their_mean_size": 4.3}, "HSE06 against r²SCAN+rVV10": {"on_each_member's_sign": {"agree": 6, "disagree": 0}, "on_each_pair's_order": {"agree": 13, "disagree": 0, "too_close_to_tell": 2}, "mean_difference": 1.06, "mean_absolute_difference_as_percent_of_the_mean_size": 26.1, "mean_absolute_difference_in_changes_between_members_as_percent_of_their_mean_size": 2.6}}}, {"quantity": "the crystal's ionisation energy through the film's faces, as their mean, in eV", "methods_and_checks": ["Single points, in VASP unless another code is named, on r²SCAN+rVV10 structures that the learned potential PET-MAD searched, at 0 K with static nuclei. One-shot HSE06 is HSE06's energy and levels on r²SCAN+rVV10's orbitals, without self-consistency. The crystals' ionisation energies in HSE06, one-shot or self-consistent, against 9 from photoemission on oxides and GaN: 7% off on average (our mark is 10%), and 3 are too large in size; the changes between them are 71% off (mark 50%), and 24 of 27 go the right way. This missed our marks. A search with twice the effort, from another seed, found a lower form, by over 0.02 J/m², in 0 of 40 bare films that keep their phase. The largest gain was 0.00 J/m², or 0% of their mean surface energy. The records give the forms so found, but a film with no such start may have missed as much. One-shot gaps are wider than self-consistent ones by 10% in TiO2, 32% in CeO2, and within 5% of them in our other compounds that had both."], "members": [{"member": "at -3% biaxial strain", "r²SCAN+rVV10": 7.74, "one-shot HSE06": 8.49, "HSE06": 8.48}, {"member": "at -1.5% biaxial strain", "r²SCAN+rVV10": 7.78, "one-shot HSE06": 8.52, "HSE06": 8.51}, {"member": "at its crystal's own lattice", "r²SCAN+rVV10": 7.83, "one-shot HSE06": 8.56, "HSE06": 8.57}, {"member": "at +1.5% biaxial strain", "r²SCAN+rVV10": 7.89, "one-shot HSE06": 8.62, "HSE06": 8.63}, {"member": "at +3% biaxial strain", "r²SCAN+rVV10": 7.82, "one-shot HSE06": 8.55, "HSE06": 8.56}, {"member": "with its lattice free", "r²SCAN+rVV10": 7.84, "one-shot HSE06": 8.57, "HSE06": 8.58}], "agreement": {"margin": 0.05, "all methods": {"on_each_member's_sign": {"agree": 6, "disagree": 0}, "on_each_pair's_order": {"agree": 7, "disagree": 0, "too_close_to_tell": 8}}, "one-shot HSE06 against r²SCAN+rVV10": {"on_each_member's_sign": {"agree": 6, "disagree": 0}, "on_each_pair's_order": {"agree": 7, "disagree": 0, "too_close_to_tell": 8}, "mean_difference": 0.735, "mean_absolute_difference_as_percent_of_the_mean_size": 9.4, "mean_absolute_difference_in_changes_between_members_as_percent_of_their_mean_size": 13.8}, "HSE06 against r²SCAN+rVV10": {"on_each_member's_sign": {"agree": 6, "disagree": 0}, "on_each_pair's_order": {"agree": 8, "disagree": 0, "too_close_to_tell": 7}, "mean_difference": 0.738, "mean_absolute_difference_as_percent_of_the_mean_size": 9.4, "mean_absolute_difference_in_changes_between_members_as_percent_of_their_mean_size": 5.3}}}, {"quantity": "the mean surface stress, in N/m", "methods_and_checks": ["Single points, in VASP unless another code is named, on r²SCAN+rVV10 structures that the learned potential PET-MAD searched, at 0 K with static nuclei. One-shot HSE06 is HSE06's energy and levels on r²SCAN+rVV10's orbitals, without self-consistency. It hasn't been checked against measurements. A search with twice the effort, from another seed, found a lower form, by over 0.02 J/m², in 0 of 40 bare films that keep their phase. The largest gain was 0.00 J/m², or 0% of their mean surface energy. The records give the forms so found, but a film with no such start may have missed as much."], "members": [{"member": "at -3% biaxial strain", "r²SCAN+rVV10": 0.61}, {"member": "at -1.5% biaxial strain", "r²SCAN+rVV10": 0.35}, {"member": "at its crystal's own lattice", "r²SCAN+rVV10": 0.11}, {"member": "at +1.5% biaxial strain", "r²SCAN+rVV10": -0.2}, {"member": "at +3% biaxial strain", "r²SCAN+rVV10": -0.39}]}]}